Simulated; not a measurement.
{"material": "amorphous Si₉₅B₅ oxynitride with 80% N", "family": "silicate glasses and oxynitrides", "design": {"base": "Si", "second": "B", "second_percent": 5, "third": null, "third_percent": 0, "fourth": null, "fourth_percent": 0, "nitrogen": 80}, "nominal_atomic_percent": {"B": 2.07, "N": 46.81, "O": 11.7, "Si": 39.41}, "method": "One cell of this glass, which learned potentials quenched from the melt and DFT then relaxed. One cell's values scatter about the glass's. Springs kept the hot anions from pairing. So fast a quench leaves more disorder than a real glass has, and the composition may really crystallise or unmix. VASP then calculated the cells in r²SCAN+rVV10 at one k-point, without spin. A cell counts as relaxed if no force is over 0.15 eV/Å. A learned potential proposes how the ions follow a strain or a field, and directions in which it slides are pinned. That can leave one cell's modulus a fifth too high. The moduli are Voigt's averages, an upper bound. Neighbours are counted within 1.32 times the cation's usual distance to its three nearest anions, and their means are over the cations. The mean bond length averages each kind of bond's median. The formation energy is from the elements' crystals and molecules, whose runs had their own cutoff and k-meshes, with no correction. The electrons' responses are plain r²SCAN's. The spectrum is of independent electrons on a finer mesh, with the empty bands raised by HSE06's shift. Tauc's line is fitted where α is 30,000 to 200,000 per cm, and no gap is given where it ends well below the cells' lowest transitions. The index is at 633 nm, from ε∞ in a finite field, with that spectrum's dispersion.", "check_against_measurements": {"summary": "Against measurements on dense films and bulk glasses of oxides and oxynitrides, this method's mean error, and its root-mean-square error in a change, were: density 1% low and 5% (45 cases); Young's modulus 18% low and 21% (29 cases); index 1% high and 3% (34 cases); dielectric constant κ 3% low and 37% (76 cases); Tauc gap 13% low and 23% (31 cases, and 1 with no value). Over amorphous materials of all sorts, they were 1% high and 2% for 50 bond lengths, and 1% high and 13% for 53 coordination numbers. No formation energy or thermal conductivity was compared.", "properties": {"density": {"bar": "met", "least_change_taken_as_resolved": "12%"}, "Young's modulus": {"bar": "missed, with an error in a change of 21% (23% among films), against a bar of 11% and 64% for predicting no change", "least_change_taken_as_resolved": "26%"}, "refractive index": {"bar": "missed, with an error in a change of 4.1% among films, against a bar of 3.5% and 19% for predicting no change", "least_change_taken_as_resolved": "7%"}, "dielectric constant κ": {"bar": "missed, with an error in a change of 37% (45% among films), against a bar of 15% and 90% for predicting no change", "least_change_taken_as_resolved": "57%"}, "Tauc gap": {"bar": "missed, with an error in a change of 23%, against a bar of 9% and 39% for predicting no change", "least_change_taken_as_resolved": "26%"}, "mean bond length": {"bar": "missed, with an error in a change of 2.7% among films, against a bar of 2% and 22% for predicting no change", "least_change_taken_as_resolved": "4%"}, "mean coordination number": {"bar": "missed, with an error in a change of 13% (15% among films), against a bar of 10% and 69% for predicting no change", "least_change_taken_as_resolved": "17%"}}}, "caution": "Some of these results are doubtful; see the notes after them.", "atoms_in_the_cell": {"B": 2, "N": 48, "O": 11, "Si": 40}, "density_g_per_cm3": 2.952, "youngs_modulus_gpa": 212.591, "mean_coordination": 4.048, "mean_bond_length_angstrom": 1.72, "formation_energy_ev_per_atom": -1.33, "static_dielectric_constant": 8.072, "refractive_index": 1.957, "tauc_gap_ev": 4.635, "bulk_modulus_gpa": 150.356, "shear_modulus_gpa": 84.072, "electronic_dielectric_constant": 3.732, "hse06_gap_between_levels_at_gamma_ev": 4.16, "failures": [], "structure_from_the_learned_potential": {"cubic_cell_side_angstrom": 10.41, "positions_angstrom": {"B": [[7.654, 3.844, 7.624], [2.949, 7.174, 5.652]], "N": [[2.956, 8.719, 9.668], [3.043, 9.024, 3.201], [4.284, 7.665, 5.761], [2.428, 5.763, 5.573], [7.696, 5.897, 9.665], [5.774, 2.678, 4.624], [4.638, 0.77, 9.772], [1.975, 1.192, 3.327], [6.227, 5.612, 4.664], [8.055, 7.59, 3.834], [0.19, 3.178, 5.072], [4.846, 0.83, 2.501], [4.664, 6.093, 9.066], [1.361, 7.487, 1.569], [2.619, 4.062, 7.762], [4.689, 9.842, 7.69], [9.71, 1.479, 7.344], [0.235, 6.401, 7.638], [6.563, 6.907, 7.201], [4.615, 3.445, 2.053], [3.049, 2.922, 5.295], [1.514, 2.491, 1.012], [2.255, 1.058, 8.481], [1.159, 9.919, 1.32], [0.175, 7.898, 9.575], [0.516, 9.489, 7.363], [5.712, 7.98, 3.273], [1.775, 7.934, 5.81], [6.971, 0.123, 0.548], [9.267, 0.934, 9.901], [6.113, 7.921, 10.033], [4.209, 0.32, 5.095], [10.347, 4.917, 10.229], [4.624, 2.141, 7.378], [0.217, 8.878, 4.077], [2.203, 4.738, 1.739], [6.54, 9.19, 5.738], [9.58, 1.143, 2.186], [9.076, 8.036, 6.307], [1.352, 0.708, 5.782], [4.032, 6.91, 1.282], [2.254, 6.059, 9.829], [10.019, 4.126, 2.408], [8.165, 4.244, 3.837], [3.575, 3.465, 9.899], [8.151, 9.219, 8.396], [7.344, 2.158, 2.404], [7.925, 3.51, 6.27]], "O": [[8.081, 3.687, 0.651], [10.218, 6.042, 4.803], [7.055, 1.186, 8.085], [6.987, 6.014, 1.855], [8.685, 3.7, 8.504], [4.638, 9.245, 1.112], [4.672, 4.982, 6.403], [6.467, 4.363, 8.028], [8.684, 1.324, 4.902], [8.288, 8.176, 0.699], [7.487, 10.148, 3.32]], "Si": [[4.384, 7.553, 10.07], [0.971, 6.407, 6.13], [3.23, 2.567, 8.459], [5.424, 6.369, 5.991], [6.321, 5.907, 8.592], [3.346, 4.973, 9.098], [3.164, 4.391, 6.196], [5.271, 0.297, 0.903], [4.812, 9.354, 6.049], [4.492, 1.992, 5.645], [7.264, 6.914, 0.519], [5.471, 0.926, 8.237], [0.98, 9.436, 5.653], [2.469, 6.268, 1.154], [0.881, 0.728, 7.46], [1.37, 8.802, 2.68], [8.598, 0.684, 8.419], [0.755, 4.045, 1.155], [3.212, 3.389, 1.187], [1.368, 8.624, 0.173], [3.5, 0.27, 3.483], [7.498, 8.34, 6.921], [8.352, 3.62, 2.25], [6.876, 3.993, 4.947], [4.324, 8.222, 2.341], [5.536, 2.386, 2.874], [6.748, 6.578, 3.369], [6.919, 8.889, 4.083], [9.883, 4.43, 4.082], [1.622, 2.08, 4.791], [9.257, 2.404, 5.979], [8.734, 4.564, 9.856], [3.427, 10.172, 8.915], [0.652, 6.222, 9.314], [8.394, 1.068, 0.856], [8.353, 1.075, 3.372], [7.398, 9.104, 10.057], [0.944, 1.126, 1.856], [9.472, 7.7, 4.669], [10.04, 8.164, 7.921]]}}, "structure_relaxed_by_dft": {"cubic_cell_side_angstrom": 10.389, "positions_angstrom": {"B": [[7.617, 3.798, 7.608], [2.952, 7.155, 5.624]], "N": [[2.915, 8.736, 9.675], [3.015, 9.019, 3.173], [4.291, 7.635, 5.741], [2.419, 5.745, 5.538], [7.66, 5.775, 9.717], [5.745, 2.644, 4.622], [4.596, 0.791, 9.748], [1.939, 1.199, 3.325], [6.244, 5.56, 4.641], [8.038, 7.54, 3.844], [0.192, 3.176, 5.075], [4.789, 0.83, 2.496], [4.653, 6.113, 9.061], [1.345, 7.506, 1.562], [2.61, 4.072, 7.74], [4.665, 9.81, 7.686], [9.668, 1.465, 7.321], [0.229, 6.394, 7.62], [6.572, 6.87, 7.193], [4.62, 3.451, 2.049], [3.041, 2.92, 5.273], [1.53, 2.53, 1.007], [2.226, 1.085, 8.481], [1.06, 9.944, 1.341], [0.146, 7.888, 9.552], [0.546, 9.468, 7.359], [5.698, 7.949, 3.267], [1.781, 7.923, 5.787], [6.929, 0.204, 0.518], [9.231, 0.786, 9.887], [6.154, 7.911, 10.003], [4.178, 0.312, 5.096], [10.323, 4.904, 10.209], [4.597, 2.133, 7.363], [0.207, 8.889, 4.076], [2.242, 4.771, 1.733], [6.527, 9.175, 5.721], [9.501, 1.456, 2.173], [9.064, 8.034, 6.297], [1.342, 0.722, 5.78], [4.026, 6.923, 1.275], [2.234, 6.074, 9.799], [10.054, 4.23, 2.413], [8.195, 4.104, 3.823], [3.588, 3.488, 9.873], [8.144, 9.177, 8.364], [7.235, 2.124, 2.425], [7.892, 3.473, 6.258]], "O": [[8.278, 3.332, 0.623], [10.197, 6.046, 4.798], [7.031, 1.165, 8.068], [6.999, 5.989, 1.85], [8.655, 3.636, 8.487], [4.669, 9.22, 1.09], [4.661, 4.969, 6.384], [6.436, 4.33, 8.023], [8.649, 1.279, 4.877], [8.301, 8.171, 0.721], [7.537, 10.044, 3.246]], "Si": [[4.401, 7.589, 10.061], [0.978, 6.395, 6.123], [3.219, 2.58, 8.45], [5.44, 6.335, 5.967], [6.308, 5.875, 8.594], [3.334, 4.992, 9.072], [3.157, 4.381, 6.17], [5.238, 0.327, 0.895], [4.795, 9.328, 6.04], [4.474, 1.983, 5.638], [7.278, 6.899, 0.522], [5.441, 0.924, 8.222], [0.986, 9.429, 5.649], [2.466, 6.298, 1.136], [0.865, 0.739, 7.456], [1.335, 8.815, 2.679], [8.574, 0.641, 8.383], [0.79, 4.092, 1.162], [3.232, 3.42, 1.18], [1.311, 8.644, 0.177], [3.465, 0.274, 3.486], [7.479, 8.313, 6.903], [8.531, 3.364, 2.304], [6.872, 3.937, 4.92], [4.314, 8.221, 2.337], [5.511, 2.378, 2.875], [6.737, 6.54, 3.352], [6.913, 8.846, 4.072], [9.879, 4.444, 4.086], [1.61, 2.087, 4.793], [9.225, 2.382, 5.945], [8.733, 4.458, 9.855], [3.387, 10.166, 8.896], [0.63, 6.219, 9.292], [8.294, 1.271, 0.758], [8.265, 1.056, 3.349], [7.434, 9.14, 10.067], [0.929, 1.191, 1.853], [9.451, 7.702, 4.663], [10.006, 8.166, 7.903]]}}, "notes_on_the_results": {"known_limit": "Over the 6 cells of amorphous Si₉₅B₅ oxynitride with 80% N, 2 of the 12 B atoms have only two neighbours. The learned potential's fast quench often leaves such atoms, so boron's coordination here, and the properties that depend on it, needn't be a real glass's."}, "run_times": ["melt and quench on the learned potential PET-MAD-S 1.6 (with VASP's single points, to correct its pressure), 6 runs (99 to 101 atoms): 3,692 to 7,704 s each on 4 vCPUs (Intel Xeon).", "r²SCAN+rVV10 relaxation in VASP, 6 runs (99 to 101 atoms): 167 to 698 s each on 16 vCPUs (AMD EPYC, Intel Xeon).", "r²SCAN response to a field in VASP, 4 runs (99 to 101 atoms): 848 to 952 s each on 16 vCPUs (AMD EPYC).", "r²SCAN+rVV10 force constants in VASP, 4 runs (99 to 101 atoms): 463 to 777 s each on 16 vCPUs (AMD EPYC, Intel Xeon).", "r²SCAN+rVV10 elastic constants in VASP, 6 runs (99 to 101 atoms): 443 to 1,019 s each on 16 vCPUs (AMD EPYC, Intel Xeon).", "HSE06 levels in VASP, 4 runs (99 to 101 atoms): 110 to 166 s each on 16 vCPUs (AMD EPYC).", "r²SCAN optical spectrum in VASP, 4 runs (99 to 101 atoms): 214 to 507 s each on 16 vCPUs (AMD EPYC, Intel Xeon)."]}